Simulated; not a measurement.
{"formula": "Y3Mg3IrCuAg", "space_group": "P-6", "property": "optical response and colour of a metal", "method": {"name": "r²SCAN", "program": "dft", "known_error": "In our tests on 21 metals, its reflectance near 633 nm missed the measured one by 4 percentage points in the median, but by 19 to 28 in copper, TiN and AuAl₂, and in an earlier test by 38 in VN."}, "notes": ["The spectrum is that of independent particles, without local fields or spin–orbit coupling. The free electrons' damping isn't calculated, but taken as 0.1 eV. The transitions between bands are smeared by 0.1 eV, and their lifetimes, which would smooth peaks and dips, are left out.", "A reflectance is a flat surface's at normal incidence, and the colour is that of its mirror reflection in daylight. They and ε are means over polarisations. The film is free-standing and has that mean ε, and the sunlight is AM1.5G. The sphere is far smaller than the wavelength, and a value for a range is a mean over photon energy.", "The lowest plasmon is taken as the first energy at which ε₁ rises through zero with an ε₂ under 2, or under 5 if that zero is sharp. The strongest peak of energy loss can lie far higher. Over 8 eV ε₁ often grazes zero, so the plasmon can be many eV wide, and another zero could have counted. Its energy hasn't been tested against measurement."], "structure": {"cell": {"a": 7.591, "c": 3.945}, "sites": [["Y", "3j", 0.3063, 0.0652, 0], ["Mg", "3k", 0.0908, 0.6668, 0.5], ["Ir", "1b", 0, 0, 0.5], ["Cu", "1c", "1/3", "2/3", 0], ["Ag", "1f", "2/3", "1/3", 0.5]], "relaxed_in": "r²SCAN", "starting_structure": "a calculated one from the Open Quantum Materials Database"}, "values": {"unscreened_plasma_energy_of_free_electrons_eV": 3.28, "least_unscreened_plasma_energy_over_polarisations_eV": 2.62, "polarisation_of_plasmon_and_onset": "along c", "lowest_plasmon_eV": 12.19, "interband_onset_eV": null, "reflectance_percent": {"450 nm": 54, "550 nm": 55, "633 nm": 62, "650 nm": 61}, "permittivity_at_633_nm": {"ε1": -8.0, "ε2": 17}, "interband_ε2": {"0.5 eV": 86, "0.75 eV": 62, "1 eV": 38, "1.25 eV": 21, "1.5 eV": 22, "2 eV": 16, "3 eV": 9.7, "5 eV": 4.8}, "plasmonic_quality_−ε1/ε2_at_633_nm": 0.48, "colour_CIELAB": {"L*": 80, "a*": 4, "b*": 4, "C*": 5}, "sunlight_absorbed_by_an_opaque_piece_percent": 36, "daylight_through_a_10_nm_film_percent": 32, "width_of_hyperbolic_range_eV": 0.0, "absorption_of_a_small_sphere_in_water_um2_per_um3": {"400 to 700 nm": 22, "700 to 1350 nm": 5.5}, "mean_interband_ε2_from_800_to_2500_nm": 41}, "ground_state": {"method": "r²SCAN", "program": "dft", "energy_above_hull_meV_per_atom": 0, "magnetic_order": "none"}, "notes_on_the_results": {"notes": ["The free electrons' plasma energy is 3.28 eV (2.6 across c and 4.3 along c). The plasmon is given for light polarised along c, where the crystal conducts best. With the transitions between bands, the lowest plasmon lies at 12.19 eV, where that polarisation's ε₁ rises through zero and ε₂, with the free electrons' part, is 0.72.", "For light polarised along c, the ε₂ of the transitions between bands is already over 1 at 0.3 eV, the lowest energy that is looked at, so no onset is given. A clear window, in which it stays under 1 just above the plasmon, is looked for only where the plasmon lies under 5 eV.", "At 633 nm, depending on the polarisation, it reflects 63% across c and 59% along c, a contrast of 5 points by the unrounded values.", "The absorption of a small sphere of it in water has no strong, clear peak between 0.5 and 5 eV, but rises to 90 μm² per μm³ by 5 eV. The sphere's plasmon needs ε₁ near −3.5 and a small ε₂."]}, "run_times": {"this_property": ["r²SCAN single point with independent-particle optics (9 atoms, 396 k-points, 137 bands, k·p interpolation between the k-points): 99 s on 4 vCPUs (AMD EPYC)."]}}